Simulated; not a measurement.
{"formula": "Zr3IrAl3Si2", "space_group": "P-62m", "property": "optical response and colour of a metal", "method": {"name": "r²SCAN", "program": "dft", "known_error": "In our tests on 21 metals, its reflectance near 633 nm missed the measured one by 4 percentage points in the median, but by 19 to 28 in copper, TiN and AuAl₂, and in an earlier test by 38 in VN."}, "notes": ["The spectrum is that of independent particles, without local fields or spin–orbit coupling. The free electrons' damping isn't calculated, but taken as 0.1 eV. The transitions between bands are smeared by 0.1 eV, and their lifetimes, which would smooth peaks and dips, are left out.", "A reflectance is a flat surface's at normal incidence, and the colour is that of its mirror reflection in daylight. They and ε are means over polarisations. The film is free-standing and has that mean ε, and the sunlight is AM1.5G. The sphere is far smaller than the wavelength, and a value for a range is a mean over photon energy. The dip is the lowest clear local minimum from 390 to 750 nm, and its place is only rough.", "The lowest plasmon is taken as the first energy at which ε₁ rises through zero with an ε₂ under 2, or under 5 if that zero is sharp. The strongest peak of energy loss can lie far higher. Over 8 eV ε₁ often grazes zero, so the plasmon can be many eV wide, and another zero could have counted. Its energy hasn't been tested against measurement."], "values": {"unscreened_plasma_energy_of_free_electrons_eV": 2.79, "least_unscreened_plasma_energy_over_polarisations_eV": 1.95, "polarisation_of_plasmon_and_onset": "across c", "lowest_plasmon_eV": 18.02, "interband_onset_eV": null, "reflectance_percent": {"450 nm": 49, "550 nm": 50, "633 nm": 57, "650 nm": 56}, "permittivity_at_633_nm": {"ε1": 4.4, "ε2": 28}, "dip_in_reflectance": {"wavelength_nm": 490, "reflectance_percent": 47}, "interband_ε2": {"0.5 eV": 54, "0.75 eV": 40, "1 eV": 32, "1.25 eV": 23, "1.5 eV": 19, "2 eV": 26, "3 eV": 17, "5 eV": 9.8}, "colour_CIELAB": {"L*": 77, "a*": 4, "b*": 2, "C*": 4}, "sunlight_absorbed_by_an_opaque_piece_percent": 46, "daylight_through_a_10_nm_film_percent": 22, "width_of_hyperbolic_range_eV": 0.0, "absorption_of_a_small_sphere_in_water_um2_per_um3": {"400 to 700 nm": 12, "700 to 1350 nm": 4.8}, "mean_interband_ε2_from_800_to_2500_nm": 32}, "structure": {"cell": {"a": 6.625, "c": 4.001}, "sites": [["Zr", "3f", 0.4253, 0, 0], ["Ir", "1a", 0, 0, 0], ["Al", "3g", 0.7604, 0, 0.5], ["Si", "2d", "1/3", "2/3", 0.5]], "relaxed_in": "r²SCAN", "starting_structure": "a calculated one from the Alexandria database"}, "ground_state": {"method": "r²SCAN", "program": "dft", "energy_above_hull_meV_per_atom": 79, "magnetic_order": "none"}, "notes_on_the_results": {"notes": ["The free electrons' plasma energy is 2.79 eV (3.1 across c and 2.0 along c). The plasmon is given for light polarised across c, where the crystal conducts best. That polarisation's ε₁ first rises through zero at 1.30 eV, but with an ε₂ of 21 that is too damped to count as a plasmon. The lowest zero that is sharp, or has little loss, is the plasmon at 18.02 eV.", "Up to 8 eV, the mean ε₂ of the transitions between bands has a local peak of 29 at 1.9 eV. For light polarised across c, the ε₂ of the transitions between bands is already over 1 at 0.3 eV, the lowest energy that is looked at, so no onset is given. A clear window, in which it stays under 1 just above the plasmon, is looked for only where the plasmon lies under 5 eV.", "The absorption of a small sphere of it in water has no strong, clear peak between 0.5 and 5 eV, but rises to 54 μm² per μm³ by 5 eV. The sphere's plasmon needs ε₁ near −3.5 and a small ε₂.", "From 0.35 eV to 1.30 eV, ε₁ is negative for one polarisation and positive for another, and that is the widest of several such stretches. But to count as hyperbolic it has to be larger in size than ε₂ in both, and no such range is 0.05 eV wide. Within that stretch it comes nearest at 1.04 eV, where ε is −10 + 32i across c and 26 + 27i along c."]}, "run_times": {"this_property": ["r²SCAN single point with independent-particle optics (9 atoms, 539 k-points, 102 bands, k·p interpolation between the k-points): 63 s on 4 vCPUs (AMD EPYC)."]}}